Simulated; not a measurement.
{"material": "Pm-3n W(100) on Pm-3m FeNi₃(100)", "family": "joints between two conductors", "design": {"substrate": "FeNi3", "film": "W Pm-3n", "fit": 1}, "method": "One abrupt interface between two stoichiometric slabs in vacuum, at 0 K, with the film strained to the substrate. Each crystal was relaxed beforehand in r²SCAN+rVV10 in VASP. The learned potential PET-MAD ranked its faces and endings, and with D3 chose the arrangement, and but for a ferromagnet set the film's thinning and inner displacements and each slab's far face, which DFT holds as they are. r²SCAN+rVV10 in our DFT code (PAW, 480 eV, dipole correction) relaxed up to 6 Å on each side of the interface, and the same atoms of each slab alone, for up to three pairs of endings. The values are those of the pair with the highest work of separation less what its two cuts cost in the potential.", "check_against_measurements": {"summary": "The works were compared with published values for 30 pairs. The 6 pairs of solid elements, whose values rest on estimated surface energies, were 0.27 J/m² off (root mean square), but the 24 of a metal on a carbide, nitride or boride, mostly measured as liquid drops and then raised by 28% (the median by which the solid metals' calculated surface energies exceed their liquids' measured surface tensions), were 1.3 J/m² too high on average, and their differences hardly beat predicting none (1.15 against 1.26 J/m²). The work functions of 41 faces, nearly all of elements, were 0.31 eV off, and 0.11 eV too low on average. Works between other compounds, and the distance, are unchecked. About a fifth of the library was added after this comparison: most of its magnets, ordered alloys and semimetals, every crystal of over 24 atoms, and those with Pr, Nd or a noble gas.", "properties": {"work of separation": {"bar": "missed, with an error in a change of 1.18 J/m², against a bar of 0.45 and 1.44 for predicting no change", "least_change_taken_as_resolved": "1.45 J/m²"}, "contact potential": {"bar": "missed, with an error in a change of 0.41 eV, against a bar of 0.30 and 0.82 for predicting no change", "least_change_taken_as_resolved": "0.45 eV"}}}, "known_limit": "Where a line on other endings gives only their values, their warnings weren't printed. Such an ending may have a field, charge in its bands, next to no gap or rearranged atoms, as about half of those in a test of junctions did.", "warnings": ["Nothing tests whether the two crystals would react, or whether this interface could be grown. Other faces, endings or oxygen contents can give very different values."], "substrate": {"formula": "FeNi3", "space_group": "Pm-3m", "lattice_lengths_A": [3.505, 3.505, 3.505], "face": "(100)", "cells_in_the_ending": 1, "outer_planes_before_relaxing": "Ni₂, FeNi at 1.8 Å", "bare_work_function_eV": 4.79}, "film": {"formula": "W", "space_group": "Pm-3n", "lattice_lengths_A": [5.037, 5.037, 5.037], "face": "(100)", "cells_in_the_ending": 1, "outer_planes_before_relaxing": "W₃, W at 1.3 Å, W₃ at 2.5 Å", "bare_work_function_eV": 5.22}, "fit": "1 cell of W(100) on 2 of FeNi₃(100), with [001] along [011], in 24.6 Å² and 52 atoms; the film is strained by −1.6% and −1.6% in the plane and +1.1% along its normal", "values": {"work_of_separation_J_per_m2": 5.99, "shortest_distance_across_A": 2.4, "contact_potential_eV": 0.43}, "standard_errors": {}, "definitions": {"work_of_separation_J_per_m2": "The energy to part the interface into two relaxed slabs, with the film still strained.", "shortest_distance_across_A": "The shortest distance between an atom of the substrate and one of the film.", "contact_potential_eV": "The film's work function less the substrate's, on the bare faces that join."}, "search": ["the learned potential PET-MAD, with D3's dispersion, relaxed 32 placings of 4 pairs of endings, and has a work of separation of 6.08 J/m² for this one", "FeNi₃ ends, before relaxing and in one cell of its face, in Ni₂, FeNi at 1.8 Å", "W ends, before relaxing and in one cell of its face, in W₃, W at 1.3 Å, W₃ at 2.5 Å", "the potential has no spin, and was given Cr in place of Fe", "in the search, ferromagnetic FeNi₃ kept its bulk's structure throughout"], "other_endings": ["in the same DFT with FeNi₃ ending in FeNi, Ni₂ at 1.8 Å, which ranks 0.41 J/m² behind: contact potential +0.37 eV and work of separation 5.59 J/m²", "in the same DFT with FeNi₃ ending in FeNi, Ni₂ at 1.8 Å and W ending in W, W₃ at 1.3 Å, W at 2.5 Å, which ranks 1.58 J/m² behind: contact potential −0.47 eV and work of separation 4.42 J/m²"], "bonding": "shortest distance across 2.40 Å (W–Ni, the film's atom first); contacts within 1.17 times their covalent radii and 0.7 Å of both atoms' shortest: W–Ni 48.9 per nm² at 2.40–3.12 Å", "structure": {"cell_A": [[3.505, 3.505, 0.0], [-3.505, 3.505, 0.0], [0.0, 0.0, 40.32]], "symbols": "Fe Ni Ni Ni Fe Ni Ni Ni Fe Ni Ni Ni Fe Ni Ni Ni Fe Ni Ni Ni Fe Ni Ni Ni Fe Ni Ni Ni Fe Ni Ni Ni W W W W W W W W W W W W W W W W W W W W", "substrate_atoms": 32, "positions_from_the_learned_potential_A": [[0.0, 0.0, 7.42], [1.75, 1.75, 7.42], [0.0, 1.75, 9.17], [-1.75, 3.5, 9.17], [0.0, 0.0, 10.92], [1.75, 1.75, 10.92], [0.0, 1.75, 12.67], [-1.75, 3.5, 12.67], [0.0, 0.0, 14.43], [1.75, 1.75, 14.43], [0.0, 1.75, 16.18], [-1.75, 3.5, 16.18], [0.0, 0.0, 17.93], [1.75, 1.75, 17.93], [0.0, 1.75, 19.68], [-1.75, 3.5, 19.68], [0.0, 3.5, 7.42], [-1.75, 1.75, 7.42], [-0.0, 5.26, 9.17], [1.75, 3.5, 9.17], [0.0, 3.5, 10.92], [-1.75, 1.75, 10.92], [-0.0, 5.26, 12.67], [1.75, 3.5, 12.67], [0.0, 3.5, 14.43], [-1.75, 1.75, 14.43], [-0.0, 5.26, 16.18], [1.75, 3.5, 16.18], [0.0, 3.5, 17.93], [-1.75, 1.75, 17.93], [-0.0, 5.26, 19.68], [1.75, 3.5, 19.68], [0.79, 0.81, 32.9], [2.54, 2.56, 31.93], [1.66, 5.18, 31.7], [-0.08, 3.44, 31.69], [0.79, 0.8, 30.5], [-0.96, 2.55, 29.22], [-0.09, 5.18, 29.25], [1.67, 3.42, 29.24], [0.79, 0.8, 27.94], [2.54, 2.55, 26.69], [1.67, 5.18, 26.69], [-0.09, 3.43, 26.69], [0.79, 0.8, 25.37], [-0.96, 2.55, 24.18], [-0.08, 5.18, 24.18], [1.67, 3.43, 24.18], [-2.72, 4.28, 22.71], [2.52, 2.53, 21.7], [1.7, 5.21, 21.68], [-0.06, 3.45, 21.77]], "relaxed_positions_A": [[0.0, 0.0, 7.42], [1.75, 1.75, 7.42], [0.0, 1.75, 9.17], [-1.75, 3.5, 9.17], [0.0, 0.0, 10.92], [1.75, 1.75, 10.92], [0.0, 1.75, 12.67], [-1.75, 3.5, 12.67], [0.0, 0.0, 14.43], [1.75, 1.75, 14.43], [-0.0, 1.75, 16.17], [-1.76, 3.5, 16.17], [0.01, 0.01, 17.93], [1.73, 1.73, 17.91], [0.01, 1.72, 19.81], [-1.79, 3.51, 19.81], [0.0, 3.5, 7.42], [-1.75, 1.75, 7.42], [0.0, 5.26, 9.17], [1.75, 3.5, 9.17], [0.0, 3.5, 10.92], [-1.75, 1.75, 10.92], [0.0, 5.26, 12.67], [1.75, 3.5, 12.67], [0.0, 3.5, 14.43], [-1.75, 1.75, 14.43], [-0.0, 5.25, 16.19], [1.74, 3.5, 16.19], [-0.05, 3.45, 17.97], [-1.74, 1.77, 17.92], [0.0, 5.24, 19.57], [1.73, 3.51, 19.57], [0.81, 0.82, 32.88], [2.57, 2.57, 31.9], [1.68, 5.19, 31.67], [-0.06, 3.45, 31.66], [0.81, 0.81, 30.47], [-0.94, 2.57, 29.19], [-0.07, 5.2, 29.22], [1.69, 3.44, 29.22], [0.81, 0.81, 27.92], [2.56, 2.57, 26.67], [1.69, 5.19, 26.67], [-0.07, 3.44, 26.67], [0.81, 0.81, 25.33], [-0.94, 2.57, 24.15], [-0.07, 5.2, 24.15], [1.69, 3.44, 24.15], [-2.7, 4.32, 22.68], [2.56, 2.56, 21.62], [1.71, 5.21, 21.7], [-0.05, 3.46, 21.7]], "largest_force_eV_per_A": 0.046}, "run_times": ["structure search with the learned potential PET-MAD and D3 (52 atoms): 94 s on 16 vCPUs (AMD EPYC).", "r²SCAN+rVV10 relaxation of a slab in our DFT code, 7 runs (20 to 52 atoms): 19 to 960 s each on 16 vCPUs (AMD EPYC, Intel Xeon).", "r²SCAN+rVV10 single point of a slab in our DFT code, 7 runs (20 to 52 atoms): 48 to 417 s each on 16 vCPUs (AMD EPYC, Intel Xeon)."]}